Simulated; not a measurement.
{"fragment": "SiHBr", "formula": "SiHBr", "face": "NbSi₂(10-12)", "about": "Part of a network of reactions for the thermal atomic layer deposition of NbSi2 on itself. The slab was cut from the crystal at rev-vdW-DF2's lattice (a = 4.810, c = 6.607 Å), and is 7.6 Å thick, with its lowest 52% of atoms held and Si outermost. In rev-vdW-DF2 it had the lowest surface energy, by only 1 to 3%, of 24 endings of 6 low-index faces that aren't polar, each in its smallest cell, at chemical potentials midway between those of the film's equilibria with its two neighbouring solids. In rev-vdW-DF2's tests of this slab with Cl, CO and an adatom, a finer k-mesh than the energies' moved an energy of adsorption by up to 0.006 eV (0.5%), a wider cell (where the site was the same) by 0.01 eV (1.0%), and more held layers by 0.03 eV (2.5%), where the percentages are of those energies' mean size.", "method": "Plane-wave PAW DFT. rev-vdW-DF2 made the structures and vibrations, from starts that learned potentials proposed, and r²SCAN+rVV10, optB88-vdW and RPBE are single points on those structures. optB88-vdW is close kin to rev-vdW-DF2, so their agreement shows little, and RPBE has no dispersion, so it binds large fragments too weakly. A star marks what is adsorbed. Each fragment is alone in its cell on a clean face, where a film that grows is crowded and rough. Energies are electronic, with no zero-point energy unless they say so. The slab is Nb27Si60, with its lowest 45 atoms held, in a cell of 1.53 nm² by 25 Å, with a dipole correction. Its k-mesh is 2×2 shifted for structures and 3×3 shifted for energies, which are extrapolated from a Gaussian smearing of 0.2 eV. Each energy had a search for lower electronic states. rev-vdW-DF2's also tested for a magnet, and the other methods have spin only where it found one. Free molecules and solids were relaxed in rev-vdW-DF2 too, in cells and meshes of their own, and each method has one cutoff for them and the slab. Atoms count as bonded within 1.22 times the sum of their covalent radii plus 0.1 Å, and hollows of different stacking aren't told apart. Wavenumbers are with the slab held still, so by the reduced mass the stretch of a bond to one of its atoms is too low, by up to about half where that atom is much the lighter.", "search": "The learned potential PET-MAD relaxed 40 starts, which were made by docking it at random sites. It then tried 16 changes to the lowest. Another learned potential relaxed 96 more starts. DFT relaxed 6 of the proposed structures.", "known_errors": ["Against 9 binding energies of H, O and small molecules on Ru, Rh and Ir, derived from measurements, the mean absolute error was 0.33 eV (29% of the mean size) in rev-vdW-DF2, 0.49 (43%) in r²SCAN+rVV10, 0.33 (29%) in optB88-vdW and 0.29 (25%) in RPBE. In rev-vdW-DF2, all of them were too strong. RPBE's error is mostly that of NH₃ and two alkanes, which it binds too weakly or not at all. In rev-vdW-DF2, 7 differences between them of over 0.2 eV (0.61 on average) were 25% off, and 100% had the right sign. So rev-vdW-DF2 missed our pass mark (0.2 eV and 25%, with differences under 50% off and 85% right in sign). Trends between faces are barely tested. No measured case had a halogen, a precursor or a large ligand, or was on Mo or a compound.", "A random 75 early fragments were searched again, about three times as hard and from another seed. In rev-vdW-DF2 that found a state over 0.1 eV lower (3% of a mean formation energy) in 6 of them, by at most 0.8 eV. The larger ones among them had had about 50 to 65 starts on PET-MAD, where later ones have 112."], "first_starts_that_became_something_else_on_PET-MAD": {"SiH* + Br*": 11, "Br* + H* + Si*": 1}, "formation_energy_eV": {"reaction": "SiH4(g) + HBr(g) → SiHBr* + 2 H2(g)", "rev-vdW-DF2": -1.74, "r²SCAN+rVV10": -1.76, "optB88-vdW": -1.59, "RPBE": -1.08, "range": "0.68 eV, 44% of their mean size (0.17 eV without RPBE)", "signs": "agree"}, "in_rev-vdW-DF2": {"bonded": "Si to 2 Nb and 2 Si; H to 1 Nb", "bonds_to_the_slab_Å": {"Si1–Si(s)": [2.46, 2.6], "Si1–Nb(s)": [2.55, 2.68], "H2–Nb(s)": [1.91]}, "own_bonds_Å": {"Si1–H2": 1.74, "Si1–Br3": 2.25}, "bader_charge_e": -0.41, "bader_charges_e": {"Si1": 0.74, "H2": -0.52, "Br3": -0.63}, "work_function_eV": {"clean": 4.98, "with_it": 5.03}, "d_band_centre_of_the_bonded_atoms_when_clean_eV": 0.6, "largest_move_of_a_slab_atom_Å": 0.16, "wavenumbers_cm-1": "39 49 129 150 241 449 524 958 1405", "poses_and_their_eV_above_it_on_the_structures_mesh": [["Si to 2 Nb and 2 Si; H to 1 Nb", 0.0], ["Si to 2 Nb and 1 Si; H to 1 Nb", 0.15], ["Si to 2 Nb and 1 Si; H to 1 Nb", 0.17], ["Si to 1 Nb and 1 Si; Br to 1 Nb", 0.38]], "structure_Å": "Si1 0.00 0.00 0.47; H2 0.73 -1.57 0.69; Br3 -0.49 0.17 2.65; Nb(s) -1.77 -0.35 -1.52; Nb(s) 1.24 -1.53 -1.15; Si(s) -0.92 2.16 -0.65; Si(s) 2.08 1.02 -0.38"}, "run_times": ["a search for a fragment's poses with the learned potential PET-MAD (90 atoms): 153 s on 16 vCPUs (AMD EPYC).", "relaxations with a learned potential, and not DFT (90 atoms): 15 s on one shared H100.", "rev-vdW-DF2 relaxation of a slab, 7 runs (87 to 90 atoms): 33 to 127 s each on 16 vCPUs (AMD EPYC).", "rev-vdW-DF2 single point on a slab, with a search for lower electronic states, 3 runs (87 to 90 atoms): 16 to 175 s each on 16 vCPUs (AMD EPYC).", "r²SCAN+rVV10 single point on a slab, with a search for lower electronic states, 2 runs (87 to 90 atoms): 89 to 129 s each on 16 vCPUs (AMD EPYC).", "optB88-vdW single point on a slab, with a search for lower electronic states, 2 runs (87 to 90 atoms): 48 to 62 s each on 16 vCPUs (AMD EPYC).", "RPBE single point on a slab, with a search for lower electronic states, 2 runs (87 to 90 atoms): 24 to 42 s each on 16 vCPUs (AMD EPYC).", "rev-vdW-DF2 force constants of an adsorbate by finite differences in the DFT code (90 atoms): 257 s on 16 vCPUs (AMD EPYC)."]}